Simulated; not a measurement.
{"formula": "Li3Co4O8", "space_group": "R-3m", "property": "magnetic ordering temperature, exchange couplings and magnons", "method": {"name": "r²SCAN+U (U = 2.3 eV on Co) fit to collinear orders' energies, with a classical Monte Carlo", "program": "The DFT code and UppASD 6.0.2", "known_error": "On oxides and fluorides with a U it was mostly too low, and came within a quarter of the measured ordering temperature for 7 of 9 in our first test but only 1 of 11 in a second, where it gave 0.1 to 2 times the measured one, and it was far too high for a ferromagnetic iodide."}, "notes": ["The couplings are from the energies of collinear orders, with the relaxed crystal held. 6 runs were made, in cells of up to 30 atoms. The k-meshes have 32 to 36 points.", "They are fitted to E = −Σ J e·e over pairs of unit vectors, so a positive J favours parallel spins. There are 3 couplings, out to 8.0 Å, which take in those of longer bonds. They have as many terms as there are energies, so nothing tests the fit.", "The magnons are from linear spin-wave theory without anisotropy.", "The Curie–Weiss temperature is much rougher than an ordering temperature, and can have the wrong sign where couplings compete.", "A coupling's neighbours are the number of such pairs that an atom of its first site has, on average.", "With the same couplings, quantum spins S would have mean-field and Curie–Weiss temperatures (S + 1)/S times as large as these classical ones.", "With a U the couplings and magnons may still be too strong. Classical spins order too low, which can hide that in the temperature.", "An element's sites are numbered as they come in the structure.", "The remaining notes are on the crystal's structure and ground state.", "In our tests on oxides, the gap in r²SCAN with a U missed measured ones by 0.5 eV on average, and was about as often too wide as too narrow.", "r²SCAN+U can choose the wrong magnetic order, or give one to a crystal that really has none."], "structure": {"cell": {"a": 5.602, "c": 14.161}, "sites": [["Li", "9d", 0.5, 0, 0.5], ["Co", "3a", 0, 0, 0], ["Co", "9e", 0.5, 0, 0], ["O", "6c", 0, 0, 0.2605], ["O", "18h", 0.1629, 0.8371, 0.0702]], "relaxed_in": "r²SCAN+U (U = 2.3 eV on Co)", "starting_structure": "a calculated one from the Alexandria database"}, "values": {"neel_temperature_K": 32, "mean_field_temperature_K": 48, "curie_weiss_temperature_K": 43, "model_keeps_the_order": true, "magnon_bandwidth_meV": 37, "fastest_magnon_speed_km_per_s": 3.4, "slowest_magnon_speed_km_per_s": 0.94, "mean_spins_with_what_they_induce_μB": {"Co1": 1.0}, "chief_couplings": [{"pair": "Co1–Co1", "distance_Å": 5.6, "neighbours": 6, "spins": "parallel", "J_meV": 1.96}, {"pair": "Co1–Co1", "distance_Å": 5.72, "neighbours": 6, "spins": "opposed", "J_meV": -0.1}, {"pair": "Co1–Co1", "distance_Å": 8.01, "neighbours": 6, "spins": "opposed", "J_meV": -0.01}]}, "ground_state": {"method": "r²SCAN+U", "program": "dft", "energy_above_hull_meV_per_atom": 18, "magnetic_order": "antiferromagnetic"}, "notes_on_the_results": {"notes": ["All of one atom's couplings add up to: Co1 +12.4 meV. In such a sum each counts as positive where it favours this order. In the model, parallel spins lie 0.66 meV per spin above this order, with the structure held.", "In the model this order is stable against every small turn, so no spiral, canting or other order lies lower."]}, "run_times": {"this_property": ["r²SCAN+U single point, 4 runs (30 atoms, 32 k-points, spin-polarised): 29 to 69 s each on 4 vCPUs (Intel Xeon), summing to 3.2 min.", "r²SCAN+U single point, 2 runs (30 atoms, 36 k-points, spin-polarised): 9 to 10 s each on 16 vCPUs (AMD EPYC).", "UppASD, classical Heisenberg Monte Carlo temperature scan with the model's ground state and spin waves (2 spins and 18 couplings per cell, supercells of some thousands of spins): 28 s on 16 vCPUs (AMD EPYC).", "Together these used 25 vCPU-minutes."]}}